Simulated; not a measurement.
{"formula": "Cr2IrB2", "space_group": "Pnnm", "property": "Bader charges", "method": {"name": "r²SCAN, with Bader's analysis of the density", "program": "our DFT code", "known_error": "In our tests on over 100 crystals, our DFT code's and VASP's mean charges of an element differed by 0.01 e in the median, and by about 0.3 e at most, in perchlorates, where our DFT code's match a calculation with all the electrons."}, "notes": ["Sites are numbered by element in the order of the structure's list, and are given only where an element's atoms differ by 0.05 e or more.", "A Bader charge is not an oxidation state: in a salt it's usually smaller, and in an alloy it also counts how the atoms share the space.", "Our own script averages the atoms' charges, and gives any maximum of the density on a bond between two like atoms of a non-metal or metalloid to those atoms.", "Electrons between the atoms, as in an electride, count as an atom's unless the density has a maximum there.", "The values leave out spin–orbit coupling.", "The remaining notes are on the crystal's structure and ground state.", "r²SCAN puts the magnetic metals Cr, Fe and Co too low in energy beside many of their compounds, so one that has been made can seem unstable, most of all where that element is among its competing phases.", "r²SCAN can give a metal moments that are too large, or that the real one lacks, and can choose the wrong order."], "structure": {"cell": {"a": 6.987, "b": 9.013, "c": 3.237}, "sites": [["Cr", "4g", 0.0759, 0.1308, 0], ["Cr", "4g", 0.3104, 0.87, 0], ["Ir", "4g", 0.1257, 0.6096, 0], ["B", "4g", 0.3797, 0.2618, 0], ["B", "4g", 0.3824, 0.4586, 0]], "relaxed_in": "r²SCAN", "starting_structure": "a calculated one from the Materials Project"}, "values": {"mean_charges_e": {"Cr": 1.02, "Ir": -0.98, "B": -0.53}, "charges_of_unlike_sites_e": {"B1": -0.36, "B2": -0.7}, "mean_basin_volumes_Å3": {"Cr": 9.0, "Ir": 17.3, "B": 7.8}}, "ground_state": {"method": "r²SCAN", "program": "our DFT code", "energy_above_hull_meV_per_atom": 20, "magnetic_order": "antiferromagnetic"}, "notes_on_the_results": {"notes": ["The remaining notes are on the crystal's structure and ground state.", "Another structure of this formula, one from the Materials Project in space group Cmcm, lies 18 meV per atom below the crystal."]}, "run_times": {"this_property": ["Our DFT code, r²SCAN single point with Bader charges (20 atoms, 440 k-points, spin-polarised): 1.7 min on 16 vCPUs (AMD EPYC)."]}}